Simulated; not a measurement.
{"formula": "LiBaLaSe3", "space_group": "Cmcm", "property": "orbital make-up of the electronic states", "method": {"name": "r²SCAN+rVV10, with Löwdin's projections of the states", "program": "our DFT code", "known_error": "In our tests on 61 crystals, our DFT code and VASP agreed within 0.05 eV on a centre and 1 point on a share nine times in ten, but another choice of orbitals often changes a share by 10 to 60% of itself, and typically moves a centre by 0.1 eV, or by 0.3 for an early metal's d and 0.7 for a metal's p."}, "notes": ["Our DFT code projects the states on free atoms' orbitals, made orthogonal by Löwdin's method, and our own script averages over energy, so counts and shares are approximate.", "A shell's centre is the mean energy of the middle 80% of its filled states, over all its element's atoms, and its marks are the means around their 10% and 90% points. Its count includes its share of the bonds, so a formally empty shell has one too.", "Energies are from the valence-band top, and states are counted down to −12 eV, or −17 for Ba 5p, La 5d and Se 4p. A shell may have gaps between its marks, so its centre is a mean and needn't be a level. Weight in a distant band can pull a mark far out, and the centre too.", "The shares of the highest filled and the lowest empty state are means over any states that are degenerate with them. Those within 0.3 eV can differ, since a flatter band nearby can outweigh that state.", "The rest of the states lies in shells that aren't named, such as most elements' outer s, or in no orbital, as between the atoms. Most metals' empty p shells aren't projected on, so their neighbours' counts and shares take in part of that weight.", "The empty d shell of Ba is projected on for the shares, and not for the counts.", "The d shells of Ba and La are wide enough to take in part of the neighbours' states, so their weight in the filled states can be too high.", "The f shell of La is empty in the free atom, so its count is mixed in from other states, and its weight in the filled states depends much on the projection.", "These states are calculated without spin–orbit coupling, which would split Ba 5p and Se 4p.", "The remaining notes are on the crystal's structure and ground state.", "The gap in r²SCAN+rVV10 is typically 20 to 30% too narrow, by our tests."], "values": {"filled_shells": {"Ba 5p": {"electrons_per_atom": 6.0, "centre_eV": -12.27, "lower_mark_eV": -12.7, "upper_mark_eV": -11.2}, "La 5d": {"electrons_per_atom": 1.8, "centre_eV": null, "lower_mark_eV": null, "upper_mark_eV": -0.8}, "La 4f": {"electrons_per_atom": 0.2, "centre_eV": -0.75, "lower_mark_eV": -3.1, "upper_mark_eV": -0.2}, "Se 4p": {"electrons_per_atom": 5.0, "centre_eV": -1.28, "lower_mark_eV": -2.3, "upper_mark_eV": -0.4}}, "shares_within_0.3_eV_of_the_valence_band_top_percent": {"Se 4p": 88, "La 4f": 4, "Ba 5d": 3, "La 5d": 2, "the rest": 3}, "shares_within_0.3_eV_of_the_conduction_band_bottom_percent": {"La 5d": 49, "Ba 5d": 40, "Se 4p": 4, "La 4f": 2, "the rest": 5}, "shares_of_the_highest_filled_state_percent": {"Se 4p": 89, "La 4f": 6, "Ba 5d": 2, "the rest": 2}, "shares_of_the_lowest_empty_state_percent": {"La 5d": 50, "Ba 5d": 43, "Se 4p": 2, "the rest": 5}}, "structure": {"cell": {"a": 4.376, "b": 13.942, "c": 11.205}, "sites": [["Li", "4c", 0, 0.4716, 0.25], ["Ba", "4c", 0, 0.7475, 0.25], ["La", "4a", 0, 0, 0], ["Se", "4c", 0, 0.0722, 0.25], ["Se", "8f", 0, 0.3628, 0.0696]], "relaxed_in": "r²SCAN+rVV10", "starting_structure": "a calculated one from the Open Quantum Materials Database"}, "ground_state": {"method": "r²SCAN+rVV10", "program": "our DFT code", "energy_above_hull_meV_per_atom": 0, "magnetic_order": "none"}, "notes_on_the_results": {"notes": ["Part of La 5d lies far down, among the s bands, which pull its lower mark down to −10.5 eV, and can pull its centre too, which comes out at −2.46 eV, so neither is given as a value.", "The highest energy at which Ba 5p holds most of the states is −12.09 eV, and the next band begins 0.30 eV above that."]}, "run_times": {"this_property": ["Our DFT code, r²SCAN+rVV10 single point with density of states, 2 runs (12 atoms, 108 k-points, 845-point k-mesh for the density of states): 43 to 56 s each on 16 vCPUs (Intel Xeon).", "Of these, the runs added for the analysis of the shells (methods run: r²SCAN+rVV10) used 15 vCPU-minutes.", "Of these, the runs added for the analysis of the band edges (methods run: r²SCAN+rVV10) used 11 vCPU-minutes.", "A calculation may also rest on runs that weren't added for it."]}}